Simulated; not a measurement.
{"material": "amorphous Ge₂₁Sb₁₂Te₆₇", "family": "selector and phase-change alloys", "design": {"base": "Te", "second": "Ge", "second_percent": 21, "third": "Sb", "third_percent": 12, "fourth": null, "fourth_percent": 0}, "nominal_atomic_percent": {"Ge": 21.0, "Sb": 12.0, "Te": 67.0}, "method": "A learned potential (a NEP) cooled 6 melts of about 100 atoms (starting temperature 1200 K) at 0.7 to 6.3 K/ps, under 0.3 GPa, and another, PET-MAD, annealed them. r²SCAN+rVV10 then relaxed each glass's atoms and volume at 0 K. The melts were cooled under a load, which was chosen to bring six trial glasses near their measured densities. So fast a quench leaves more disorder than a real glass has, and the composition may really crystallise or unmix. The cells were relaxed in r²SCAN+rVV10 at one k-point, without spin, first by VASP and then more tightly by our DFT code, which moved a cell's atoms by up to 0.29 Å. The density, the neighbours, the spectrum and HSE06's levels are our DFT code's, of the cells as it left them. The moduli, the formation energy and any dielectric constant are VASP's, of the cells as VASP had left them. A cell counts as relaxed if no force is over 0.15 eV/Å. A learned potential proposes how the ions follow a strain or a field, and directions in which it slides are pinned. That can leave one cell's modulus a fifth too high. The moduli are Voigt's averages, an upper bound. Neighbours are counted within 0.4 Å of the sum of their covalent radii but not across four-membered rings, and their means are over the atoms. The mean bond length averages each kind of bond's median. The formation energy is from the elements' crystals and molecules, whose runs had their own cutoff and k-meshes, with no correction. The electrons' responses are plain r²SCAN's. The spectrum is our DFT code's, of independent electrons on a 2×2×2 mesh, with the empty bands raised by HSE06's shift. Tauc's line is fitted where α is 100,000 to 400,000 per cm. The index is at 1550 nm, from that spectrum alone. The index leaves out the defects' absorption, below the Tauc gap or under 0.25 eV in r²SCAN. A nearly gapless cell's index can be a fifth from the others'. In plain r²SCAN the mean gap of the cells is 0.45 eV at Γ, but 0.32 eV on the spectrum's mesh, so a gap at Γ can overstate a cell's band gap.", "check_against_measurements": {"summary": "Against measurements on chalcogenide films and glasses, this method's mean error, and its root-mean-square error in a change, were: density 3% low and 4% (32 cases, and 1 with no value); Young's modulus 14% low and 20% (32 cases); index 7% high and 11% (18 cases); dielectric constant κ 4% high and 24% (8 cases, and 2 with no value); Tauc gap 22% low and 29% (27 cases). Over amorphous materials of all sorts, they were 1% high and 2% for 50 bond lengths, and 1% high and 13% for 53 coordination numbers. Between like materials the Tauc gap did no better than predicting no change. There were too few cases to judge dielectric constant κ. No formation energy or thermal conductivity was compared. The check didn't have our DFT code's relaxation, spectra and levels, so the errors with those are untested.", "properties": {"density": {"bar": "met", "least_change_taken_as_resolved": "10%"}, "Young's modulus": {"bar": "missed, with an error in a change of 20%, against a bar of 13% and 44% for predicting no change", "least_change_taken_as_resolved": "22%"}, "refractive index": {"bar": "missed, with an error in a change of 11%, against a bar of 3.5% and 22% for predicting no change", "least_change_taken_as_resolved": "13%"}, "mean bond length": {"bar": "missed, with an error in a change of 2.7% among films, against a bar of 2% and 22% for predicting no change", "least_change_taken_as_resolved": "4%"}, "mean coordination number": {"bar": "missed, with an error in a change of 13% (15% among films), against a bar of 10% and 69% for predicting no change", "least_change_taken_as_resolved": "17%"}}, "failed": {"Tauc gap, between like materials": "an error in a change of 29%, against a bar of 9% and 24% for predicting no change"}}, "density_g_per_cm3": {"mean": 5.577, "standard_error": 0.023, "cells": 6}, "youngs_modulus_gpa": null, "refractive_index": {"mean": 4.645, "standard_error": 0.059, "cells": 6}, "static_dielectric_constant": {"mean": 34.716, "standard_error": 1.004, "cells": 2}, "tauc_gap_ev": {"mean": 0.588, "standard_error": 0.047, "cells": 6}, "mean_coordination": {"mean": 2.667, "standard_error": 0.011, "cells": 6}, "mean_bond_length_angstrom": {"mean": 2.749, "standard_error": 0.011, "cells": 6}, "formation_energy_ev_per_atom": {"mean": 0.046, "standard_error": 0.002, "cells": 6}, "reuss_lower_bound_on_youngs_modulus_gpa": null, "neighbours": {"Ge": {"Ge": {"number": 0.19, "median_distance_angstrom": 2.543}, "Sb": {"number": 0.056, "median_distance_angstrom": 2.737}, "Te": {"number": 3.381, "median_distance_angstrom": 2.656}}, "Sb": {"Ge": {"number": 0.097, "median_distance_angstrom": 2.737}, "Sb": {"number": 0.083, "median_distance_angstrom": 2.925}, "Te": {"number": 3.028, "median_distance_angstrom": 2.883}}, "Te": {"Ge": {"number": 1.06, "median_distance_angstrom": 2.656}, "Sb": {"number": 0.542, "median_distance_angstrom": 2.883}, "Te": {"number": 0.667, "median_distance_angstrom": 2.839}}}, "spectrum": {"note": "Near and below the gap it includes the defect states that so fast a quench leaves. There one cell's transition can dominate, and so coarse a mesh can exaggerate it. Points that those lowest transitions dominate are left out.", "photon_energy_ev": [0.1, 1.1, 1.6, 2.1, 2.6, 3.1, 3.6], "epsilon_2": [0.0, 8.621, 14.135, 17.527, 18.016, 16.16, 13.989]}, "each_cells_hse06_gap_between_levels_at_gamma_ev": [0.692, 0.819, 0.482, 0.826, 0.37, 0.826], "hse06_shift_of_the_spectrum_ev": 0.286, "each_cells_refractive_index": [4.56, 4.676, 4.701, 4.599, 4.913, 4.458], "notes_on_the_results": {"why_null": "Values of youngs_modulus_gpa and reuss_lower_bound_on_youngs_modulus_gpa that aren't known to be sound are left out.", "remarks": ["2 of the 6 melts showed Bragg peaks at first, and ended amorphous only when cooled again, faster.", "Cell 1 gave no response to a field. As VASP had left it, its ε∞ was very uneven or far too large, as a level in the gap can make it, and is left out.", "Cell 3 gave no response to a field. As VASP had left it, its gap in r²SCAN is under 0.25 eV, which is too narrow for a finite field.", "HSE06's highest filled and lowest empty levels at Γ may be a defect's.", "HSE06's shift is how much further apart it puts the six levels on each side of the gap, on average, than r²SCAN does.", "Tauc's line is fitted to the cells' mean r²SCAN spectrum of independent electrons, raised by HSE06's shift, where α is 100,000 to 400,000 cm⁻¹.", "The cells that have a spectrum have a mean density of 5.577 g/cm³.", "These cells' mean spectrum absorbs at the index's wavelength (α is about 30,000 cm⁻¹), so that figure is the real part."]}, "run_times": ["melt and quench on a learned NEP in LAMMPS, and an anneal on PET-MAD-S 1.6, 6 runs (100 atoms): 925 to 1,227 s each on 4 vCPUs (AMD EPYC).", "r²SCAN+rVV10 relaxation in our DFT code, 6 runs (100 atoms): 73 to 378 s each on 8 vCPUs (AMD EPYC, Intel Xeon).", "r²SCAN optical spectrum and HSE06 levels in our DFT code, 6 runs (100 atoms): 125 to 212 s each on 16 vCPUs (AMD EPYC)."]}